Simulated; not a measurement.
{"formula": "Mg2GaCrN4", "space_group": "Pmn2_1", "property": "refractive index and optical absorption", "method": {"name": "r²SCAN by independent particles, moved to HSE06's gap, without excitons, local fields, phonons or spin–orbit coupling", "program": "dft", "known_error": "We have no test on magnets, and in our tests on 54 other crystals with direct gaps over 1.2 eV, it missed the refractive index measured below the gap by 3% on average."}, "notes": ["HSE06 can open a false gap in a magnetic chalcogenide, pnictide or intermetallic compound of V, Cr, Fe, Co or Ni that is really a metal, or make a real gap far too wide: in one of our tests three times the measured one.", "The onsets share the error of HSE06's gap. In our tests on 44 magnetic insulators of 3d metals, HSE06 missed the measured gap, mostly an edge of absorption, by 0.7 eV on average, and was usually too wide.", "Coordinates of k are in the reciprocal axes of the conventional cell.", "The remaining notes are on the crystal's structure and ground state.", "r²SCAN can choose the wrong magnetic order, or give one to a crystal that really has none."], "caution": "Some of these results are doubtful; see the notes after them.", "structure": {"cell": {"a": 6.383, "b": 5.697, "c": 5.163}, "sites": [["Mg", "4b", 0.2485, 0.1697, 0], ["Ga", "2a", 0, 0.3466, 0.4964], ["Cr", "2a", 0, 0.666, 0.9934], ["N", "2a", 0, 0.3752, 0.119], ["N", "2a", 0, 0.6558, 0.6511], ["N", "4b", 0.2382, 0.8148, 0.0931]], "relaxed_in": "r²SCAN", "starting_structure": "a calculated one from the Alexandria database"}, "values": {"refractive_index_at_long_wavelengths": 2.46, "electronic_permittivity": 6.04, "refractive_index_at_589_nm": 3.03, "refractive_index_at_589_nm_by_polarisation": {"along a": 3.09, "along b": 3.07, "along c": 2.93}, "birefringence_at_long_wavelengths": 0.061, "birefringence_at_589_nm": 0.161, "abbe_number": null, "onset_of_direct_absorption_at_1_per_μm_eV": 2.16, "onset_above_band_gap_eV": 0.22, "onset_of_direct_absorption_at_10_per_μm_eV": 2.24, "direct_absorption_at_589_nm_per_μm": 0, "efficiency_of_an_ideal_solar_cell_0.5_μm_thick_by_direct_absorption_percent": 14.4}, "ground_state": {"method": "r²SCAN", "program": "dft", "energy_above_hull_meV_per_atom": 70, "magnetic_order": "ferromagnetic"}, "notes_on_the_results": {"notes": ["Every transition is moved up by 1.57 eV, which makes the least direct gap 2.14 eV, as in HSE06. The band gap in HSE06 is 1.94 eV, and without phonons nothing is absorbed between the two.", "The transition across r²SCAN's least direct gap, at a point near k = (0.25, 0.5, 0), is forbidden or nearly so: its Kane energy 2|p|²/m is under 0.01 eV. No transition at that point up to 3.0 eV higher has a mean Kane energy of 1 eV.", "The polarisations' onsets lie close together: their spread, from where one reaches 1 per μm to where all do, is 0.02 eV.", "Up to 9 eV, the mean ε₂, smoothed by 0.1 eV, has peaks of 6.2 at 2.3 eV, 3.3 at 3.9 eV and 9.6 at 7.1 eV.", "The mean index doesn't rise from 656 nm to 486, where it is 2.74 and 1.88, so it has no Abbe number.", "Sunlight (AM1.5G) offers 16.0 mA/cm² above the band gap of 1.94 eV, of which a film 500 nm thick on a mirror, with no reflection at its front, absorbs 9.6 by direct transitions. With only the radiative loss of a perfect absorber with that gap, a film's efficiency would be 14.4%. That is as uncertain as the absorption near the edge.", "The shift exceeds the gap that it corrects, so the strength of the absorption near the edge is uncertain. Where that absorption is strong, the index is uncertain too, even at long wavelengths. In a magnet one shift for all transitions is crude, and those within an ion's own shell, which colour many such crystals, are missing.", "The remaining notes are on the crystal's structure and ground state.", "Without a U, the gap in r²SCAN of a compound with moments on an open d shell can be several times too narrow."]}, "run_times": {"this_property": ["HSE06 single point with band energies (16 atoms, 54 k-points, bands at 11 k-points, spin-polarised): 59 s on 16 vCPUs (AMD EPYC).", "r²SCAN single point with independent-particle optics (16 atoms, 256 k-points, 122 bands, k·p interpolation between the k-points, spin-polarised): 55 s on 16 vCPUs (AMD EPYC).", "r²SCAN single point with independent-particle optics (16 atoms, 256 k-points, 1 k-point for the optics, 31 empty bands, spin-polarised): 47 s on 16 vCPUs (AMD EPYC).", "Together these used 43 vCPU-minutes."]}}